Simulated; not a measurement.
{"formula": "LiTlZn2O4", "space_group": "I-42m", "property": "relaxed structure and formation energy", "method": {"name": "r²SCAN", "program": "dft", "known_error": "On oxides and halides in our tests, it missed measured formation enthalpies by 0.07 eV per atom and volumes by 1% on average. Its competing phases and elements may have used any of our builds. Put on one zero, their energies agreed within 0.13 meV per atom in nine of ten, but about one magnetic run in fifty ended in another state."}, "notes": ["A learned potential took the relaxation's first steps, and DFT finished it. No distortion of lower symmetry was looked for, except any that an order of spins or orbitals brings, so the crystal may be unstable against one.", "The values with spin–orbit coupling rest on a further run, with no atom moved. All the others leave it out.", "The hull is built from a list of measured and predicted phases of these elements, in the same method. Most of those were relaxed by a learned potential and then loosely by DFT, which in a few left the potential's cell as it was.", "Without spin–orbit coupling, which lowers free atoms of Tl, Pb, Bi and Po, the cohesive energy is too high.", "The formation energy is relative to bcc Li, hcp Tl, hcp Zn and O₂ molecules.", "Our list of phases has no other structure of this formula, so none was compared.", "The gap of an oxide of Zn, Cd, In or tetravalent Sn in r²SCAN is often half the real one."], "values": {"formation_energy_eV_per_atom": -1.431, "energy_above_hull_meV_per_atom": 27, "cohesive_energy_eV_per_atom": 3.68, "band_gap_eV": 0.75, "gap_is_direct": true, "least_direct_gap_eV": 0.75, "density_g_per_cm3": 6.66, "volume_Å3_per_atom": 12.65, "magnetic_order": "none", "formation_energy_with_spin_orbit_eV_per_atom": -1.424, "band_gap_with_spin_orbit_eV": 0.74, "least_direct_gap_with_spin_orbit_eV": 0.74, "dimensions_of_bonding": 3, "is_polar": false, "nearest_neighbours_Å": {"Li–O": 1.98, "Zn–O": 1.98, "Tl–O": 2.16}, "neighbours": {"Li": "4 O at 1.98 Å [LiO₄ tetrahedron, angles 100 to 115°]", "Tl": "4 O at 2.16 Å [TlO₄ tetrahedron]", "Zn": "4 O at 1.98 Å [ZnO₄ tetrahedron]", "O": "1 Li at 1.98 Å, 2 Zn at 1.98 Å and 1 Tl at 2.16 Å"}, "shortest_distances_of_other_pairs_Å": {"Li–Tl": 3.26, "Zn–Zn": 3.26, "Li–Zn": 3.32, "Tl–Zn": 3.32}, "lowest_mixture_of_other_formulas": [{"formula": "ZnO", "space_group": "P6_3mc", "share_of_atoms": 0.5, "formation_energy_eV_per_atom": -1.636, "structure_is_from": "the Materials Project"}, {"formula": "LiTlO2", "space_group": "P4/nmm", "share_of_atoms": 0.5, "formation_energy_eV_per_atom": -1.279, "structure_is_from": "our own calculations"}], "energy_above_that_mixture_meV_per_atom": 27}, "structure": {"cell": {"a": 4.603, "c": 9.551}, "sites": [["Li", "2a", 0, 0, 0], ["Tl", "2b", 0, 0, 0.5], ["Zn", "4d", 0, 0.5, 0.25], ["O", "8i", 0.2322, 0.2322, 0.1332]], "relaxed_in": "r²SCAN", "before_relaxation": {"source": "a calculated one from the Alexandria database", "space_group": "I-42m", "cell": {"a": 4.685, "c": 9.706}, "sites": [["Li", "2a", 0, 0, 0], ["Tl", "2b", 0, 0, 0.5], ["Zn", "4d", 0, 0.5, 0.25], ["O", "8i", 0.2334, 0.2334, 0.1332]]}}, "notes_on_the_results": {"notes": ["Through its 4 O, Li shares corners with 4 Tl and 8 Zn. Through its 4 O, Tl shares corners with 4 Li and 8 Zn. Through its 4 O, Zn shares corners with 4 Li, 4 Tl and 4 Zn (Zn–O–Zn 111°).", "No moments survive from a start with parallel spins.", "The band gap is direct, at Γ."]}, "run_times": {"relaxation_and_ground_state": ["The learned potential PET-MAD, first guess at the structure, which DFT may not use (8 atoms): 11 s on 4 vCPUs (Intel Xeon).", "r²SCAN single point, 4 runs (8 atoms): from 7 s (128 k-points) to 14 s (5×5×5 k-mesh, spin-polarised) on 4 vCPUs (Intel Xeon), summing to 45 s.", "r²SCAN relaxation (8 atoms, 200 k-points, 5 steps): 14 s on 4 vCPUs (Intel Xeon).", "r²SCAN single point with band energies, 2 runs (8 atoms, 245 k-points): 9 s (bands at 3 k-points) and 14 s (bands at 105 k-points) on 4 vCPUs (Intel Xeon).", "r²SCAN+SOC single point with band energies (8 atoms, 128 k-points, bands at 7 k-points): 20 s on 4 vCPUs (Intel Xeon).", "Together these used 7.5 vCPU-minutes."]}}